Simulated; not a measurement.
{"conductor": "NiAl (CsCl type)", "boundary": "Σ7 (321)[-111] symmetric tilt boundary", "disorientation_deg": 38.2, "guest": "Cu in place of Al", "series": ["The resistance that guests add to the Σ7 (321)[-111] symmetric tilt boundary of NiAl (CsCl type)", "The resistance that Cu adds to conductors' grain boundaries"], "method": "Landauer transmission at zero bias between two semi-infinite perfect crystals, from plane-wave PAW DFT in our DFT code, in r²SCAN, PBEsol and LAK (the meta-GGA of Lebeda, Aschebrock and Kümmel), all on one structure. The junction's potential comes from a slab of 132 atoms, with about 15 Å or more of each crystal, k-points that span 38 Å or more, a Gaussian smearing of 0.1 eV and no search for lower electronic states. Each crystal's potential comes from a bulk run of its own. The plane waves fade out smoothly around 480 eV in r²SCAN, 360 eV in PBEsol and 570 eV in LAK. The conductance per area, G, is averaged over the electrons' energies at 300 K, with the atoms at rest, and is summed over 499 inequivalent k-points in r²SCAN, which the program refined. With G₁ and G₂ the perfect crystals' ballistic conductances, the specific resistance is 1/G − (1/G₁ + 1/G₂)/2, a formula that takes the arriving electrons' directions to be randomised. 1 fΩ m² is 10⁻¹⁵ Ω m². Those sizes and methods are of the cell with 3.26 guests per nm². The clean boundary has the same cutoffs, in its own repeat.", "structure_found_by": "The clean boundary is flat, ordered and at 0 K. 787 trials on interatomic potentials, ranked by the learned potential PET-MAD, proposed its forms, at the crystal's own composition. r²SCAN relaxed the best in a periodic bicrystal, whose boundaries are about 13 Å apart, and this is the lowest that ended soundly, or the simplest that ties with it. It was then set between two perfect crystals at r²SCAN's lattice, which were held at the offset of that bicrystal's grains, and r²SCAN relaxed the 20 Å between them again, in a slab with about 7 Å or more of each. At 1.09 guests per nm², a learned potential proposed the guest's sites, r²SCAN relaxed 7 of them, and the lowest sound one was taken. Each denser cell starts from that site in a smaller repeat, with no new search, so it needn't be the lowest form at its coverage, and whether it would form wasn't calculated. Every cell was relaxed as a bicrystal with guests at one of its two boundaries, whose grains could part and slide, and then between perfect crystals as the clean one was. The guests are an ordered array, and not a random one. The dilute guest had no moment over 0.1 μB, so no cell has spin.", "tests": "On 15 ordered grain boundaries in 11 conductors, 25 Å of each crystal in the slab changed the resistance by at most 0.5%. Relaxing a region about 10 Å thicker around each of those boundaries changed its resistance by at most 2%. As a second code, SIESTA with TBtrans repeated 200 of our smaller ordered boundaries in PBEsol, on the same structures and by the same formula. Of those, 95 had a guest, and 183 were drawn at random. It gave no result on 2 more. Our DFT code's whole resistance differed from SIESTA's by a median 1.3%, and by at most 20%. In seven null tests, in which the guest was the host's own atom in a shaken supercell, the resistance came within 1.5% of the clean boundary's, and our margin for a real change is twice that. Without the refined run, what the guests add in the main method moved by a median 0.2% of the clean boundary's resistance, and by at most 3%, in 51 cells of 19 cases. A null test at copper's coherent twin was then 3.6% off, so without that run the margin is 7% at a boundary that reflects under a tenth.", "lab_check": "We found no usable measurement of what a known amount of an impurity adds to a boundary's resistance. On elemental metals' clean boundaries this method missed its lab check, as in earlier studies, since real polycrystals resisted up to several times as much.", "the_dilute_site": {"about": "In r²SCAN, PBEsol and RPBE, on r²SCAN's structures, scaled to each method's lattice, at a fixed length and at 0 K. A negative energy favours the boundary over the guest's lowest such site in the bulk. In 20 tests, twice the area moved such an energy by about 0.04 eV on average (3 to 6% of the mean size), and by 0.2 eV at most. The lab check above isn't of these energies.", "sort": "in place of Al", "distance_from_the_boundary's_plane_A": 2.09, "segregation_energy_eV": {"r²SCAN": -0.37, "PBEsol": -0.36, "RPBE": -0.32}}, "by_coverage": [{"guests_per_nm2": 1.09, "guests'_spacing_along_their_rows_and_between_those_A": [9.1, 10.1], "doubts": ["Some of these results are doubtful; see the notes after them."], "results": {"r²SCAN": {"specific_resistance_fOhm_m2": 0.761, "conductance_per_fOhm_m2": 0.5815, "perfect_crystal's_ballistic_conductance_per_fOhm_m2": 1.04, "percent_of_channels_reflected": 44.3, "program's_estimate_of_the_k_sum's_error_in_the_conductance_percent": 0.7}, "PBEsol": {"specific_resistance_fOhm_m2": 0.73, "conductance_per_fOhm_m2": 0.594, "perfect_crystal's_ballistic_conductance_per_fOhm_m2": 1.05, "percent_of_channels_reflected": 43.3, "program's_estimate_of_the_k_sum's_error_in_the_conductance_percent": 0.6}, "LAK": {"specific_resistance_fOhm_m2": 0.818, "conductance_per_fOhm_m2": 0.5629, "perfect_crystal's_ballistic_conductance_per_fOhm_m2": 1.04, "percent_of_channels_reflected": 46.0, "program's_estimate_of_the_k_sum's_error_in_the_conductance_percent": 0.7}}, "clean_boundary's_specific_resistance_fOhm_m2": {"r²SCAN": 0.739, "PBEsol": 0.709, "LAK": 0.79}, "added_resistance_fOhm_m2": {"r²SCAN": 0.022, "PBEsol": 0.02, "LAK": 0.027}, "added_as_percent_of_the_clean": {"r²SCAN": 3, "PBEsol": 3, "LAK": 3}, "agreement": "The change is within our margin of 3% in some of the methods.", "in_r²SCAN": {"guest's_neighbours_within_1.25_times_its_shortest_bonds_A": {"Ni": [2.43, 2.47, 2.49, 2.49, 2.52, 2.55, 2.58], "Al": [2.51, 2.64, 2.7, 2.76, 2.81, 2.96]}, "widening_over_the_clean_boundary_A": -0.03, "grains'_slide_from_the_start_A": 0.02, "largest_change_in_a_distance_under_3.5_A_from_the_start_A": 0.23, "guest's_Bader_charge_e": -0.34}, "notes_on_the_results": {"doubts": ["In r²SCAN and PBEsol and LAK this cell or the clean one lacks the second, refined self-consistent run, so their difference is less sure.", "An atom moved by 0.3 Å in the last relaxation, so this form differs from the bicrystal's."]}}, {"guests_per_nm2": 3.26, "guests'_spacing_along_their_rows_and_between_those_A": [5.0, 6.2], "doubts": ["Some of these results are doubtful; see the notes after them."], "results": {"r²SCAN": {"specific_resistance_fOhm_m2": 0.821, "conductance_per_fOhm_m2": 0.5623, "perfect_crystal's_ballistic_conductance_per_fOhm_m2": 1.04, "percent_of_channels_reflected": 46.2, "program's_estimate_of_the_k_sum's_error_in_the_conductance_percent": 0.6}, "PBEsol": {"specific_resistance_fOhm_m2": 0.784, "conductance_per_fOhm_m2": 0.5758, "perfect_crystal's_ballistic_conductance_per_fOhm_m2": 1.05, "percent_of_channels_reflected": 45.1, "program's_estimate_of_the_k_sum's_error_in_the_conductance_percent": 0.7}, "LAK": {"specific_resistance_fOhm_m2": 0.885, "conductance_per_fOhm_m2": 0.5422, "perfect_crystal's_ballistic_conductance_per_fOhm_m2": 1.04, "percent_of_channels_reflected": 48.0, "program's_estimate_of_the_k_sum's_error_in_the_conductance_percent": 0.6}}, "clean_boundary's_specific_resistance_fOhm_m2": {"r²SCAN": 0.739, "PBEsol": 0.709, "LAK": 0.79}, "added_resistance_fOhm_m2": {"r²SCAN": 0.082, "PBEsol": 0.074, "LAK": 0.095}, "added_as_percent_of_the_clean": {"r²SCAN": 11, "PBEsol": 10, "LAK": 12}, "agreement": "All 3 methods with a value have it raise the resistance, by 10% to 12%.", "in_r²SCAN": {"guest's_neighbours_within_1.25_times_its_shortest_bonds_A": {"Ni": [2.42, 2.42, 2.5, 2.52, 2.53, 2.55, 2.63], "Al": [2.49, 2.59, 2.66, 2.71, 2.85, 3.02]}, "widening_over_the_clean_boundary_A": -0.1, "grains'_slide_from_the_start_A": 0.07, "largest_change_in_a_distance_under_3.5_A_from_the_start_A": 0.14, "guest's_Bader_charge_e": -0.39}, "notes_on_the_results": {"doubts": ["In r²SCAN and PBEsol and LAK this cell or the clean one lacks the second, refined self-consistent run, so their difference is less sure."]}}], "the_boundary": {"about": "In r²SCAN, for the clean boundary in the periodic bicrystal. A bond joins unlike atoms within 3.1 Å. An atom is disturbed if its neighbours lie, as a root mean square, over a tenth of the shortest bond from their places in either grain.", "lattice_constants_A": [2.864, 2.864, 2.864], "energy_J_m2": 1.101, "excess_volume_A3_per_A2": 0.23, "repeat's_area_A2": 30.7, "the_boundary's_plane_is": "no mirror or glide plane", "disturbed_atoms_per_nm2": 52.1, "net_bonds_missing_per_nm2": 16.3, "shortest_distances_A": {"bicrystal": {"Al–Al": 2.64, "Al–Ni": 2.34, "Ni–Ni": 2.56}, "bulk": {"Al–Al": 2.86, "Al–Ni": 2.48, "Ni–Ni": 2.86}}}, "structure_at_3.26_guests_per_nm2": {"guest's_place_among_the_atoms_between_counted_from_0": 31, "repeat_in_the_plane_A": [[4.9602, 0.0, 0.0], [1.6534, 6.1864, 0.0]], "lower_crystal": {"fills_the_heights_below_A": 3.179, "vectors_A": [[-4.9602, 0.0, 0.0], [-1.6534, -6.1864, 0.0], [1.6534, 2.2094, 0.7654]], "atoms_A": [["Ni", 4.879, 4.324, 6.623], ["Al", 5.705, 4.766, 8.919]]}, "atoms_between_A": [["Al", 2.396, 1.676, 3.561], ["Ni", 4.878, 1.677, 3.56], ["Al", 4.051, 3.884, 4.327], ["Ni", 1.569, 3.882, 4.34], ["Al", 5.699, 6.096, 5.09], ["Ni", 3.213, 6.096, 5.077], ["Al", 0.739, 2.112, 5.869], ["Ni", 3.219, 2.127, 5.854], ["Ni", 4.894, 4.318, 6.622], ["Al", 2.407, 4.331, 6.63], ["Al", 2.367, 0.35, 7.346], ["Ni", 4.831, 0.332, 7.399], ["Al", 4.054, 2.556, 8.15], ["Ni", 1.576, 2.595, 8.185], ["Ni", 3.308, 4.756, 8.912], ["Al", 5.746, 4.787, 8.975], ["Ni", 3.124, 0.775, 9.594], ["Al", 0.701, 0.725, 9.626], ["Ni", 4.925, 3.027, 10.418], ["Al", 2.433, 3.123, 10.478], ["Al", 4.161, 5.162, 11.432], ["Ni", 1.612, 1.247, 11.709], ["Al", 4.081, 1.185, 11.718], ["Ni", 1.748, 5.201, 11.873], ["Ni", 3.308, 3.213, 12.756], ["Al", 5.731, 3.202, 12.83], ["Ni", 5.051, 0.998, 13.821], ["Al", 2.548, 1.088, 13.873], ["Al", 2.546, 4.912, 14.319], ["Ni", 5.025, 4.99, 14.331], ["Ni", 3.705, 2.801, 15.205], ["Cu", 1.16, 2.78, 15.25], ["Al", 4.266, 0.511, 15.986], ["Ni", 1.753, 0.438, 15.996], ["Al", 4.369, 4.511, 16.695], ["Ni", 1.881, 4.535, 16.755], ["Al", 2.646, 2.302, 17.405], ["Ni", 5.131, 2.293, 17.496], ["Ni", 3.437, 0.099, 18.25], ["Al", 0.972, 0.086, 18.275], ["Ni", 3.465, 4.055, 18.991], ["Al", 5.947, 4.077, 19.009], ["Ni", 1.808, 1.877, 19.738], ["Al", 4.287, 1.861, 19.766], ["Al", 4.28, 5.837, 20.537], ["Ni", 1.797, 5.842, 20.555], ["Al", 2.638, 3.627, 21.295], ["Ni", 5.116, 3.625, 21.296], ["Al", 0.991, 1.421, 22.058], ["Ni", 3.472, 1.42, 22.066], ["Al", 5.945, 5.393, 22.832], ["Ni", 3.466, 5.394, 22.828]], "upper_crystal": {"fills_the_heights_above_A": 23.212, "vectors_A": [[4.9602, 0.0, 0.0], [1.6534, 6.1864, 0.0], [-1.6534, -2.2094, 0.7654]], "atoms_A": [["Ni", 5.125, 2.3, 17.471], ["Al", 4.299, 1.858, 19.768]]}}, "run_times": ["r²SCAN relaxation between two leads, in our DFT code (88 atoms): 15 s on one H200.", "r²SCAN relaxation of a bicrystal and its third vector, in our DFT code, 2 runs (204 atoms): 167 to 352 s each on 32 vCPUs (AMD EPYC, AMD EPYC 9755).", "r²SCAN relaxation between two leads, in our DFT code, 2 runs (88 to 264 atoms): 150 to 704 s each on 32 vCPUs (AMD EPYC).", "r²SCAN transmission in our DFT code (396 atoms): 771 s on one H100.", "PBEsol transmission in our DFT code (396 atoms): 421 s on one H100.", "LAK transmission in our DFT code (396 atoms): 774 s on one H100.", "r²SCAN transmission in our DFT code, 2 runs (132 atoms): 932 to 1,611 s each on 32 vCPUs (AMD EPYC, AMD EPYC 9755).", "PBEsol transmission in our DFT code, 2 runs (132 atoms): 556 to 1,562 s each on 32 vCPUs (AMD EPYC, Intel Xeon).", "LAK transmission in our DFT code, 2 runs (132 atoms): 2,746 to 3,815 s each on 32 vCPUs (AMD EPYC, AMD EPYC 9755).", "r²SCAN relaxation of a bicrystal and its third vector, in our DFT code, 2 runs (68 atoms): 216 to 234 s each on 16 vCPUs (Intel Xeon, Intel Xeon Platinum 8259CL)."]}